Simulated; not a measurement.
{"material": "Pm-3m SrTl(100) on P4/mmm MnIr(112)", "family": "joints between two conductors", "design": {"substrate": "MnIr", "film": "SrTl", "fit": 1}, "method": "One abrupt interface between two stoichiometric slabs in vacuum, at 0 K, with the film strained to the substrate. Indices are on the axes of each space group's standard setting. Each crystal was relaxed beforehand in r²SCAN+rVV10 in VASP. The learned potential PET-MAD ranked its faces and endings, and with D3 chose the arrangement, and but for magnetic metals and some other magnets set the film's thinning and inner displacements and each slab's far face, which DFT holds as they are. r²SCAN+rVV10 in our DFT code (PAW, 480 eV, dipole correction) relaxed up to 6 Å on each side of the interface, and the same atoms of each slab alone, for up to three pairs of endings. The values are those of the pair with the highest work of separation less the cost of its two cuts, which is the potential's less what the bare slabs gain in DFT.", "check_against_measurements": {"summary": "The works were compared with published values for 30 pairs. The 6 pairs of solid elements, whose values rest on estimated surface energies, were 0.27 J/m² off (root mean square), but the 24 of a metal on a carbide, nitride or boride, mostly measured as liquid drops and then raised by 28% (the median by which the solid metals' calculated surface energies exceed their liquids' measured surface tensions), were 1.3 J/m² too high on average, and their differences hardly beat predicting none (1.15 against 1.26 J/m²). The work functions of 41 faces, nearly all of elements, were 0.31 eV off, and 0.11 eV too low on average. Works between other compounds, and the distance, are unchecked. About a fifth of the library was added after this comparison: most of its magnets, ordered alloys and semimetals, every crystal of over 24 atoms, and those with Pr, Nd or a noble gas.", "properties": {"work of separation": {"bar": "missed, with an error in a change of 1.18 J/m², against a bar of 0.45 and 1.44 for predicting no change", "least_change_taken_as_resolved": "1.45 J/m²"}, "contact potential": {"bar": "missed, with an error in a change of 0.41 eV, against a bar of 0.30 and 0.82 for predicting no change", "least_change_taken_as_resolved": "0.45 eV"}}}, "warnings": ["r²SCAN often makes a magnetic metal's moments too large, as it may MnIr's.", "Nothing tests how far the two crystals would react in time, or whether this interface could be grown. Other faces, endings or oxygen contents can give very different values."], "caution": "Some of these results are doubtful; see the notes after them.", "substrate": {"formula": "MnIr", "space_group": "P4/mmm", "lattice_lengths_A": [2.728, 2.728, 3.598], "face": "(112)", "cells_in_the_ending": 1, "outer_planes_before_relaxing": "MnIr, MnIr at 1.3 Å, MnIr at 2.6 Å", "on_the_relaxed_bare_face": "each element's outermost atom lies at a depth of 0.0 Å for Mn and 0.2 Å for Ir", "bare_work_function_eV": 4.33}, "film": {"formula": "SrTl", "space_group": "Pm-3m", "lattice_lengths_A": [4.033, 4.033, 4.033], "face": "(100)", "cells_in_the_ending": 1, "outer_planes_before_relaxing": "Tl, Sr at 2.0 Å", "on_the_relaxed_bare_face": "each element's outermost atom lies at a depth of 0.0 Å for Tl and 1.6 Å for Sr", "note": "The lattice lengths are the unstrained crystal's, and the bare levels the strained film's.", "bare_work_function_eV": 4.12}, "fit": "4 cells of SrTl(100) on 3 of MnIr(112), with [010] along [1-10], in 61.1 Å² and 78 atoms; the film is strained by −1.9% and −4.3% in the plane and +3.3% along its normal", "values": {"work_of_separation_J_per_m2": 2.93, "shortest_distance_across_A": 2.77, "contact_potential_eV": -0.21}, "standard_errors": {}, "definitions": {"work_of_separation_J_per_m2": "The energy to part the interface into two relaxed slabs, with the film still strained.", "shortest_distance_across_A": "The shortest distance between an atom of the substrate and one of the film.", "contact_potential_eV": "The film's work function less the substrate's, on the bare faces that join."}, "search": ["the learned potential PET-MAD, with D3's dispersion, relaxed 32 placings of 2 pairs of endings, and has a work of separation of 3.06 J/m² for this one", "MnIr ends, before relaxing and in one cell of its face, in MnIr, MnIr at 1.3 Å, MnIr at 2.6 Å", "SrTl ends, before relaxing and in one cell of its face, in Tl, Sr at 2.0 Å", "MnIr's (112) is (101) on the fcc-like axes that are often used for it", "the potential has no spin, and was given V in place of Mn", "in the search, magnetic MnIr kept its bulk's structure throughout"], "other_endings": ["in the same DFT with SrTl ending in Sr, Tl at 2.0 Å, which ranks 0.57 J/m² behind: contact potential −1.33 eV and work of separation 2.37 J/m², with a bare work function of 3.00 eV for SrTl and Sr–Ir nearest across (its joined cell's furthest atom, of Sr, moved 0.19 Å)"], "bonding": "shortest distance across 2.77 Å (Tl–Ir, the film's atom first); contacts within 1.17 times their covalent radii and 0.7 Å of both atoms' shortest: Tl–Ir 16.4 per nm² at 2.77–3.00 Å, Tl–Mn 16.4 per nm² at 2.79–3.03 Å, Sr–Ir 3.3 per nm² at 3.45 Å, Sr–Mn 3.3 per nm² at 3.45–3.46 Å", "magnetism": ["bulk MnIr is antiferromagnetic, with 3.4 µB on Mn, which came lowest from 6 collinear starts in VASP's r²SCAN before it was relaxed, by 252 meV for each magnetic atom; longer and non-collinear orders weren't tried, and the real crystal's may differ", "in our DFT code's spheres, which differ from VASP's, its magnetic atoms nearest the interface have 3.7 to 3.8 µB on Mn, against 4.0 µB on Mn at the bare face; inside the slab they have 3.3 µB on Mn", "MnIr's cells are counted as magnetic ones, and its slab's moments needn't cancel", "with spins started as in the bulk, the joined cell has 12.4 µB, and its parts 11.3"], "moments_of_the_structures_atoms_bohr_magnetons": [3.98, 0.01, -3.57, 0.03, 3.39, -0.02, -3.4, -0.02, 3.32, -0.02, -3.37, -0.01, 3.41, 0.02, -3.47, 0.09, 3.75, 0.07, 3.98, 0.01, -3.57, 0.03, 3.39, -0.01, -3.4, -0.02, 3.33, -0.01, -3.35, 0.01, 3.43, 0.01, -3.45, 0.07, 3.7, 0.05, 3.98, 0.02, -3.57, 0.04, 3.39, -0.01, -3.4, -0.01, 3.31, -0.01, -3.4, 0.0, 3.4, -0.01, -3.5, 0.04, 3.83, -0.0, -0.0, 0.02, -0.0, -0.01, -0.0, -0.03, 0.0, -0.0, -0.0, 0.02, -0.0, -0.03, 0.0, 0.01, 0.0, -0.02, -0.0, -0.01, -0.0, 0.03, -0.01, -0.06, -0.01, -0.01], "structure": {"cell_A": [[3.858, 0.0, 0.0], [0.0, 15.828, 0.0], [0.0, 0.0, 35.84]], "symbols": "Mn Ir Mn Ir Mn Ir Mn Ir Mn Ir Mn Ir Mn Ir Mn Ir Mn Ir Mn Ir Mn Ir Mn Ir Mn Ir Mn Ir Mn Ir Mn Ir Mn Ir Mn Ir Mn Ir Mn Ir Mn Ir Mn Ir Mn Ir Mn Ir Mn Ir Mn Ir Mn Ir Sr Tl Sr Tl Sr Tl Sr Tl Sr Tl Sr Tl Sr Tl Sr Tl Sr Tl Sr Tl Sr Tl Sr Tl", "substrate_atoms": 54, "positions_from_the_learned_potential_A": [[0.0, 4.54, 6.71], [0.0, 1.9, 6.71], [1.93, 0.68, 8.02], [1.93, 3.31, 8.02], [0.0, 2.09, 9.34], [0.0, 4.72, 9.34], [1.93, 3.5, 10.65], [1.93, 0.86, 10.65], [0.0, 4.91, 11.97], [0.0, 2.27, 11.97], [1.93, 1.04, 13.28], [1.93, 3.68, 13.28], [0.0, 2.45, 14.6], [0.0, 5.09, 14.6], [1.93, 3.86, 15.92], [1.93, 1.23, 15.92], [0.0, 0.0, 17.23], [0.0, 2.64, 17.23], [0.0, 9.82, 6.71], [0.0, 7.18, 6.71], [1.93, 5.95, 8.02], [1.93, 8.59, 8.02], [0.0, 7.36, 9.34], [0.0, 10.0, 9.34], [1.93, 8.77, 10.65], [1.93, 6.14, 10.65], [0.0, 10.18, 11.97], [0.0, 7.55, 11.97], [1.93, 6.32, 13.28], [1.93, 8.96, 13.28], [0.0, 7.73, 14.6], [0.0, 10.37, 14.6], [1.93, 9.14, 15.92], [1.93, 6.5, 15.92], [0.0, 5.28, 17.23], [0.0, 7.91, 17.23], [0.0, 15.09, 6.71], [0.0, 12.45, 6.71], [1.93, 11.23, 8.02], [1.93, 13.86, 8.02], [0.0, 12.64, 9.34], [0.0, 15.28, 9.34], [1.93, 14.05, 10.65], [1.93, 11.41, 10.65], [0.0, 15.46, 11.97], [0.0, 12.82, 11.97], [1.93, 11.59, 13.28], [1.93, 14.23, 13.28], [0.0, 13.01, 14.6], [0.0, 15.64, 14.6], [1.93, 14.42, 15.92], [1.93, 11.78, 15.92], [0.0, 10.55, 17.23], [0.0, 13.19, 17.23], [0.0, 2.64, 29.13], [1.93, 0.66, 27.2], [0.0, 2.64, 25.02], [1.93, 0.4, 22.87], [3.86, 2.65, 21.18], [1.93, 1.07, 19.01], [0.0, 14.51, 29.13], [1.93, 12.53, 27.2], [0.0, 14.51, 25.02], [1.93, 12.79, 22.84], [0.0, 14.5, 20.44], [1.93, 12.18, 19.0], [0.0, 10.55, 29.13], [1.93, 8.58, 27.2], [0.0, 10.56, 25.02], [1.93, 8.32, 22.84], [3.85, 10.55, 21.14], [1.93, 8.95, 18.98], [0.0, 6.6, 29.13], [1.93, 4.62, 27.2], [0.0, 6.6, 25.02], [1.93, 4.87, 22.88], [0.0, 6.6, 20.43], [1.93, 4.19, 18.98]], "relaxed_positions_A": [[0.0, 4.54, 6.71], [0.0, 1.9, 6.71], [1.93, 0.68, 8.02], [1.93, 3.31, 8.02], [0.0, 2.09, 9.34], [0.0, 4.72, 9.34], [1.93, 3.5, 10.65], [1.93, 0.86, 10.65], [0.0, 4.91, 11.97], [0.0, 2.27, 11.97], [1.93, 1.04, 13.29], [1.93, 3.68, 13.28], [-0.0, 2.45, 14.63], [-0.0, 5.09, 14.58], [1.93, 3.87, 15.93], [1.93, 1.24, 15.92], [0.0, -0.05, 17.17], [0.0, 2.65, 17.28], [0.0, 9.82, 6.71], [0.0, 7.18, 6.71], [1.93, 5.95, 8.02], [1.93, 8.59, 8.02], [0.0, 7.36, 9.34], [0.0, 10.0, 9.34], [1.93, 8.77, 10.65], [1.93, 6.14, 10.65], [0.0, 10.18, 11.97], [0.0, 7.55, 11.97], [1.93, 6.32, 13.3], [1.93, 8.96, 13.28], [0.0, 7.73, 14.58], [-0.0, 10.37, 14.61], [1.93, 9.13, 15.93], [1.93, 6.52, 15.92], [-0.0, 5.33, 17.17], [-0.0, 7.9, 17.2], [0.0, 15.09, 6.71], [0.0, 12.45, 6.71], [1.93, 11.23, 8.02], [1.93, 13.86, 8.02], [0.0, 12.64, 9.34], [0.0, 15.28, 9.34], [1.93, 14.05, 10.65], [1.93, 11.41, 10.65], [0.0, 15.46, 11.97], [0.0, 12.82, 11.97], [1.93, 11.59, 13.3], [1.93, 14.24, 13.28], [-0.0, 13.01, 14.59], [-0.0, 15.65, 14.58], [1.93, 14.43, 15.93], [1.93, 11.8, 15.93], [-0.0, 10.54, 17.25], [0.0, 13.2, 17.2], [0.0, 2.65, 29.13], [1.93, 0.67, 27.2], [0.0, 2.65, 25.02], [1.93, 0.44, 22.85], [3.86, 2.65, 21.12], [1.93, 1.12, 18.84], [0.0, 14.52, 29.13], [1.93, 12.54, 27.2], [0.0, 14.52, 25.02], [1.93, 12.8, 22.82], [0.0, 14.53, 20.39], [1.93, 12.19, 18.9], [0.0, 10.56, 29.13], [1.93, 8.59, 27.2], [0.0, 10.56, 25.02], [1.93, 8.33, 22.83], [3.86, 10.56, 21.14], [1.93, 8.91, 18.92], [0.0, 6.6, 29.13], [1.93, 4.63, 27.2], [0.0, 6.61, 25.02], [1.93, 4.85, 22.85], [0.0, 6.6, 20.39], [1.93, 4.23, 18.87]], "largest_force_eV_per_A": 0.053}, "notes_on_the_results": {"warnings": ["In the joined cell, through much of the slab of SrTl, some distances between neighbours have changed by about 0.4 Å beyond any strain, so it may no longer have the structure that is named."]}, "run_times": ["structure search with the learned potential PET-MAD and D3 (78 atoms): 130 s on 16 vCPUs (AMD EPYC).", "r²SCAN+rVV10 relaxation of a slab in our DFT code, 3 runs (24 to 78 atoms): 85 to 4,177 s each on 16 vCPUs (Intel Xeon).", "r²SCAN+rVV10 single point of a slab in our DFT code, 3 runs (24 to 78 atoms): 91 to 2,194 s each on 16 vCPUs (Intel Xeon).", "r²SCAN+rVV10 relaxation of a slab in our DFT code, 2 runs (54 to 78 atoms): 143 to 1,869 s each on 16 vCPUs (AMD EPYC, Intel Xeon).", "r²SCAN+rVV10 single point of a slab in our DFT code, 2 runs (54 to 78 atoms): 44 to 264 s each on 16 vCPUs (AMD EPYC, Intel Xeon)."]}